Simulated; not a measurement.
{"formula": "Hf3TiO8", "space_group": "I-42m", "property": "relaxed structure and formation energy", "method": {"name": "r²SCAN", "program": "dft", "known_error": "On oxides and halides in our tests, it missed measured formation enthalpies by 0.07 eV per atom and volumes by 1% on average. Its competing phases and elements may have used one too. Put on one zero, their energies agreed within 0.13 meV per atom in nine of ten, but about one magnetic run in fifty ended in another state."}, "notes": ["A learned potential took the relaxation's first steps, and DFT finished it. No distortion of lower symmetry was looked for, except any that an order of spins or orbitals brings, so the crystal may be unstable against one.", "The values with spin–orbit coupling rest on a further run, with no atom moved. All the others leave it out.", "The hull is built from a list of measured and predicted phases of these elements, in the same method. Most of those were relaxed by a learned potential and then loosely by DFT, which in a few left the potential's cell as it was.", "In our tests the cohesive energies of 22 transition metals missed by 0.4 eV per atom on average, and a compound carries its elements' errors in proportion.", "A label such as Hf1 counts that element's sites, in the structure's order.", "The formation energy is relative to hcp Hf, ω-Ti (lower in r²SCAN than its usual form) and O₂ molecules.", "Our list of phases has no other structure of this formula, so none was compared.", "In a wide-gap oxide of Ti, V, Nb, Ta, Mo or W, the gap in r²SCAN is typically 0 to 15% below the measured edge of absorption, by our tests."], "caution": "Some of these results are doubtful; see the notes after them.", "values": {"formation_energy_eV_per_atom": -3.648, "energy_above_hull_meV_per_atom": 35, "cohesive_energy_eV_per_atom": 7.52, "band_gap_eV": 3.88, "gap_is_direct": false, "least_direct_gap_eV": 4.03, "density_g_per_cm3": 9.04, "volume_Å3_per_atom": 10.89, "magnetic_order": "none", "formation_energy_with_spin_orbit_eV_per_atom": -3.643, "band_gap_with_spin_orbit_eV": 3.87, "least_direct_gap_with_spin_orbit_eV": 4.02, "dimensions_of_bonding": 3, "is_polar": false, "nearest_neighbours_Å": {"Ti–O": 1.85, "Hf–O": 2.04}, "neighbours": {"Hf1": "8 O (4 at 2.18 and 4 at 2.20 Å) [HfO₈ triangular dodecahedron]", "Hf2": "8 O (4 at 2.04 and 4 at 2.43 Å)", "Ti": "8 O (4 at 1.85 and 4 at 2.64 Å) [TiO₄ tetrahedron, angles 105 to 118°]", "O1": "3 Hf (2 at 2.04 and 1 at 2.20 Å) and 1 Ti at 2.64 Å", "O2": "1 Ti at 1.85 Å and 3 Hf (1 at 2.18 and 2 at 2.43 Å)"}, "shortest_distances_of_other_pairs_Å": {"Hf–Hf": 3.54, "Hf–Ti": 3.54}, "lowest_mixture_of_other_formulas": [{"formula": "HfO2", "space_group": "P2_1/c", "share_of_atoms": 0.75, "formation_energy_eV_per_atom": -3.802, "structure_is_from": "the Materials Project"}, {"formula": "TiO2", "space_group": "I4_1/amd", "share_of_atoms": 0.25, "formation_energy_eV_per_atom": -3.326, "structure_is_from": "the Materials Project"}], "energy_above_that_mixture_meV_per_atom": 35}, "structure": {"cell": {"a": 5.012, "c": 10.408}, "sites": [["Hf", "2a", 0, 0, 0], ["Hf", "4d", 0, 0.5, 0.25], ["Ti", "2b", 0, 0, 0.5], ["O", "8i", 0.208, 0.208, 0.1572], ["O", "8i", 0.2238, 0.2238, 0.4084]], "relaxed_in": "r²SCAN", "before_relaxation": {"source": "an ordered model of a disordered alloy, made by putting other elements into a structure from the Materials Project or the Crystallography Open Database and relaxing it with the learned potential PET-OMat", "space_group": "I-42m", "cell": {"a": 5.037, "c": 10.456}, "sites": [["Hf", "2a", 0, 0, 0], ["Hf", "4d", 0, 0.5, 0.25], ["Ti", "2b", 0, 0, 0.5], ["O", "8i", 0.2074, 0.2074, 0.1579], ["O", "8i", 0.2247, 0.2247, 0.4088]]}}, "notes_on_the_results": {"notes": ["In a separate calculation of its elastic constants at 0 K, a strain lowered the structure's energy, so it came out mechanically unstable. These values are for it undistorted.", "The TiO₂ in the mixture lies 14 meV per atom below its usual form, which is in space group P4_2/mnm (COD 9001681).", "No moments survive from a start with parallel spins.", "The band gap is indirect, from the zone-boundary point k = (0, 0, 1) to the zone-boundary point k = (0.5, 0.5, 0). The least direct gap lies at the zone-boundary point k = (0, 0, 1). Here k is in the reciprocal axes of the conventional cell."]}, "run_times": {"relaxation_and_ground_state": ["The learned potential PET-MAD, first guess at the structure, which DFT may not use (12 atoms): 15 s on 4 vCPUs (Intel Xeon).", "r²SCAN single point, 3 runs (12 atoms): from 7 s (75 k-points) to 13 s (288 k-points) on 4 vCPUs (AMD EPYC), summing to 29 s.", "r²SCAN relaxation (12 atoms, 75 k-points, 5 steps): 9 s on 4 vCPUs (AMD EPYC).", "r²SCAN single point with band energies, 2 runs (12 atoms, 75 k-points): 9 s (bands at 10 k-points) and 10 s (bands at 55 k-points) on 4 vCPUs (AMD EPYC).", "r²SCAN+SOC single point with band energies (12 atoms, 75 k-points, bands at 10 k-points): 24 s on 4 vCPUs (AMD EPYC).", "Together these used 6.4 vCPU-minutes."]}}